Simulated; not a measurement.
{"what": "Modifying a surface, as before an etch: H replaced by Br, on Ge(100)-(2×1), with one H on each dimer atom", "coverage": "2 exchanges in the cell, which is 1.6 per nm², or 1/4 for each (1×1) cell of the unreconstructed face", "series": "The coverage changes, through 1, 2, 4, 6 and 8 in the cell.", "method": "Plane-wave PAW DFT in our DFT code, with a smooth cutoff centred on 570 eV, a Γ-centred 3×3 mesh, a dipole correction, and Gaussian smearing of 0.02 eV, extrapolated to zero. Slabs and gases were relaxed in r²SCAN+rVV10. RPBE, rev-vdW-DF2 and HSE06 are single points on the r²SCAN+rVV10 structures and lattice, and of those only rev-vdW-DF2 has dispersion. The cell keeps the untreated lattice, so a modified layer can be strained. Energies have no zero-point, thermal or spin–orbit terms, and none is a barrier. Each slab's energy had a search for lower electronic states, spin-polarised ones included (a lighter one in HSE06). Each gas is the lowest of a few shapes, in each functional's own lowest spin, which needn't be the measured ground state.", "starting_surface": "Ge₅₆H₂₄, over 128.0 Å². The slab was cut from the bulk crystal, with 7 atomic layers and an H-capped back. The lowest 2 layers and their H are held.", "search": "Basin hopping with short anneals, on the learned potentials PET-MAD-XS and PET-MAD-S (1.6), which have no spin, tried 6,905 structures, with the added atoms on the surface, in its bonds and beneath it. The lowest structures on like materials and with other added elements were also tried here, first on a learned potential. The surface's own atoms could move, but none was added or lost beyond the exchange, which fixes only the net composition. A structure didn't count if a molecule had come off (but for a hydride that hydrogen bonds hold), if two like added atoms had bonded, if one lay among the held atoms, or if it stood over 6 Å above the starting top. DFT calculated 3 of them and relaxed 3, with PET-MAD-S choosing the optimiser's steps. The lowest in this cell needn't be the real surface's form, nor one that it can reach.", "known_errors": "This kind's check against measurements passed for structures, and missed for energies and levels. In r²SCAN+rVV10, 25 bond lengths of adatoms on metals, Si and Ge were off by a mean 1.3% (0.03 Å), and the commonest site was right in all 30 layers, though for I on Ni(100) the lowest structure was a rebuilt one, and not the measured overlayer. It overbound H, O, Cl and I on metals by a mean 12% of the bond to the free atom (0.41 eV in 14 cases, against a mark of 8%), and by 28% in the four with a halogen. On those 14, rev-vdW-DF2 erred by 12% and RPBE by 5%. They take the lowest calculated coverage, which can be below the measured one. In r²SCAN+rVV10, eight changes of a work function, ionisation energy or electron affinity were off by a mean 38% (0.51 eV, against a mark of 25%), and 11 of 12 measured signs were right. The largest error was 87% (2.6 eV), for O on diamond, where the search found a rebuilt layer that the real surface needn't have. No binding energy was checked on a semiconductor. Against nine measured enthalpies of reactions among main-group gases, the bare electronic energies were off by a mean 2% (0.16 eV) in r²SCAN+rVV10, 8% in RPBE, 5% in rev-vdW-DF2 and 2% in HSE06. Against four of tungsten's fluorides, which also lack spin–orbit coupling, r²SCAN+rVV10 overbound by a mean 7% (0.9 eV). Removal energies haven't been checked against measurements, and aren't etch rates. They can jump by several eV between coverages, with how well the hole heals. Of about 1,600 whose remaining atoms another calculation also reached, a fifth were over 10% lower with the rest in its lowest known form. RPBE's removal energies can be far below the others'. In one test each on Si, TiN and HfO₂, relaxing the slabs in RPBE at its own volume raised them by 1, 5 and 19% (up to 0.65 eV), which closed under a fifth of that difference. A second search, twice as hard and from another seed, ended over 0.05 eV a cell above or below the first in 3 of 78 plain overlayers, and in 33 of 76 rebuilt layers. Those 33 differed by a median 3% of the mean reaction energy (0.04 eV), and four by over 10%. On the same structures and one k-point, VASP differed from our DFT code by a mean 0.7% in both 173 reaction energies (0.01 eV) and 100 removal energies (0.03 eV).", "lowest_structure_in_r²SCAN+rVV10": "The added atoms lie on the surface, and break none of its back bonds.", "reaction_energies_eV (negative is downhill)": [{"reaction": "H(surface) + HBr(g) → Br(surface) + H₂(g)", "mean_from_the_starting_surface": {"r²SCAN+rVV10": -0.89, "RPBE": -0.72, "rev-vdW-DF2": -0.92, "HSE06": -0.69}, "methods_on_its_sign": "they agree", "mean_from_1_to_2_in_the_cell": {"r²SCAN+rVV10": -0.88, "RPBE": -0.71, "rev-vdW-DF2": -0.91, "HSE06": -0.69}}, {"reaction": "H(surface) + 1/2 Br₂(g) → Br(surface) + 1/2 H₂(g)", "mean_from_the_starting_surface": {"r²SCAN+rVV10": -1.41, "RPBE": -1.2, "rev-vdW-DF2": -1.36, "HSE06": -1.24}, "methods_on_its_sign": "they agree"}], "taking_off_an_atom": {"about": "The energy to take one atom of the surface into the gas, alone or with ligands from within 5 Å. PET-MAD-S ranked up to 12 unlike atoms that have enough within that reach, mostly with only their own and the nearest others, and DFT relaxed what the easiest of those left behind. That had no further search, so each value is an upper bound on its reaction's energy in this cell. A lone atom was taken from a modified site. Bonds and moves are net changes, since a like atom can drop into the hole. Only these products were tried.", "from_this_surface": [{"leaves_as": "GeBr(g)", "its_unpaired_electrons_in_r²SCAN+rVV10": 1, "energy_eV": {"r²SCAN+rVV10": 5.16, "RPBE": 3.81, "rev-vdW-DF2": 4.47, "HSE06": 4.91}, "methods_on_the_sign": "they agree", "bonds_cut": {"Ge–Ge": 3}, "its_ligands": "It had 1 of its 1 ligand already.", "atoms_tried": 4, "largest_move_of_the_rest_Å": 1.38}, {"leaves_as": "GeBr₂(g)", "its_unpaired_electrons_in_r²SCAN+rVV10": 0, "energy_eV": {"r²SCAN+rVV10": 4.76, "RPBE": 3.26, "rev-vdW-DF2": 4.02, "HSE06": 4.4}, "methods_on_the_sign": "they agree", "bonds_cut": {"Ge–Ge": 3, "Ge–H": 1, "Ge–Br": 2}, "net_bonds_gained_by_the_rest": {"Ge–H": 1}, "its_ligands": "It had none of its 2 ligands, and took 2 from other atoms.", "atoms_tried": 1, "largest_move_of_the_rest_Å": 2.02, "with_the_rest_in_its_lowest_known_form": {"about": "Another calculation reached a lower structure of the remaining atoms, by taking GeI₂ off the surface with H replaced by I (2 in the cell). Getting there from this one may take several hops, which weren't calculated.", "energy_eV": {"r²SCAN+rVV10": 4.14, "RPBE": 2.5, "rev-vdW-DF2": 3.2, "HSE06": 3.72}}}], "from_the_starting_surface": [{"leaves_as": "GeH(g)", "its_unpaired_electrons_in_r²SCAN+rVV10": 1, "energy_eV": {"r²SCAN+rVV10": 5.78, "RPBE": 4.53, "rev-vdW-DF2": 5.07, "HSE06": 5.62}, "methods_on_the_sign": "they agree", "bonds_cut": {"Ge–Ge": 3}, "its_ligands": "It had 1 of its 1 ligand already.", "atoms_tried": 3, "largest_move_of_the_rest_Å": 1.47, "with_the_rest_in_its_lowest_known_form": {"about": "Another calculation reached a lower structure of the remaining atoms, by taking GeI off the surface with H replaced by I (1 in the cell). Getting there from this one may take several hops, which weren't calculated.", "energy_eV": {"r²SCAN+rVV10": 5.58, "RPBE": 4.3, "rev-vdW-DF2": 4.84, "HSE06": 5.41}}}]}, "the_modified_layer": {"about": "All in r²SCAN+rVV10, as means over each group. For the surface's own atoms, two numbers are the values before and after the modification. Bonds are judged by distance. A back bond joins two of the starting surface's atoms, other than H and terminal groups, and counts as broken once it's 25% longer or another atom has gone into it. ICOHP (more negative for a stronger covalent bond, and not a bond energy) and the bond order ICOBI come from our DFT code's own, still provisional projection, and compare only between bonds of the same elements. Bader's charges are left out where their basins are in doubt. Löwdin's depend on the projection, and show only trends.", "added_atoms": [{"atoms": "2 Br, bonded to 1 Ge", "height_over_those_Å": 2.18, "Bader_charge_e": -0.48, "Löwdin_charge_e": -0.22, "Br–Ge": {"length_Å": 2.345, "ICOHP_eV": -5.49, "ICOBI": 0.88}}], "lowest_and_highest_added_atom_over_the_starting_top_Å": [0.68, 0.68], "mean_distance_to_the_nearest_like_added_atom_Å": {"Br": 8.0}, "the_surface's_atoms": [{"atoms": "2 Ge, bonded to 1 Br of the added atoms", "rise_Å": -0.06, "Bader_charge_e": [0.31, 0.37], "change_of_Löwdin_charge_e": 0.14, "back_bonds_an_atom": {"before": 3.0, "kept": 3.0}, "kept_back_bonds": {"to": "Ge", "length_Å": [2.463, 2.469], "ICOHP_eV": [-5.08, -5.02], "ICOBI": [0.9, 0.861]}}], "broken_back_bonds_in_the_cell": 0}, "levels_eV": {"about": "The edges are the highest filled and lowest empty levels on the mesh, from the vacuum over the top face. The whole slab's are often states of its untreated back, so the upper half's take only levels with a third or more of their weight above about the starting slab's middle, and can jump by 1 eV or more as a level crosses that share. They are a thin slab's, which may be surface states, and aren't the bulk's ionisation energy or electron affinity.", "edges": {"r²SCAN+rVV10": {"before": {"whole_slab": [-4.92, -3.54], "upper_half": [-4.92, -3.54]}, "after": {"whole_slab": [-5.46, -4.08], "upper_half": [-5.46, -4.08]}}, "HSE06": {"before": {"whole_slab": [-5.09, -3.35], "upper_half": [-5.09, -3.35]}, "after": {"whole_slab": [-5.66, -3.9], "upper_half": [-5.66, -3.9]}}}, "rise_of_the_vacuum_level_over_the_held_atoms'_potential": {"r²SCAN+rVV10": 0.56, "RPBE": 0.53, "rev-vdW-DF2": 0.52, "HSE06": 0.58}}, "other_structures": {"others_that_r²SCAN+rVV10_relaxed_to_within_0.01_to_0.2_eV_a_cell": 1, "some_with_other_sites_or_bonds (which needn't be the next lowest)": [{"r²SCAN+rVV10_energy_above_this_one_eV_a_cell": 0.92, "added_atoms": "2 Br bonded to 1 Ge. Broken bonds of the surface's own: 1."}]}, "structure": {"about": "Relaxed in r²SCAN+rVV10, in Cartesian Å, and without its 52 deepest atoms.", "cell": [[11.313, 0.0, 0.0], [0.0, 11.313, 0.0], [0.0, 0.0, 30.0]], "added": ["Br 5.59 5.72 13.38", "Br 11.25 0.07 13.38"], "others": ["H 8.31 3.00 12.74", "H 2.65 8.66 12.74", "H 5.51 0.15 12.72", "H 11.16 5.81 12.72", "H 8.62 8.35 12.72", "H 2.97 2.69 12.72", "Ge 9.02 7.95 11.29", "Ge 3.36 2.29 11.29", "Ge 5.13 0.53 11.29", "Ge 10.78 6.19 11.29", "Ge 7.97 3.34 11.28", "Ge 2.31 9.00 11.28", "Ge 6.20 5.11 11.20", "Ge 0.54 10.77 11.20", "Ge 4.17 9.98 10.02", "Ge 6.99 1.49 10.02", "Ge 9.82 4.33 10.02", "Ge 1.33 7.15 10.02", "Ge 4.30 4.15 10.00", "Ge 7.17 7.01 10.00", "Ge 9.96 9.80 10.00", "Ge 1.51 1.36 10.00", "Ge 2.82 5.66 8.71", "Ge 5.66 8.49 8.71", "Ge 8.48 0.00 8.71", "Ge 11.31 2.84 8.71"]}, "beyond_DFT": {"method": "The RPA is exact exchange and the random-phase approximation's correlation on PBEsol's orbitals, in our DFT code, as single points without spin on the r²SCAN+rVV10 structures, and rSE adds renormalised single excitations. The slabs have one shifted k-point, or 2×2 where that needed a large correction, and 10 Å or more of vacuum, and the response a cutoff of 200 eV, with our DFT code's own corrections for the mesh and that cutoff. A 2×2 mesh moved three such energies by at most 2%, and six with large corrections by 1 to 22% (about 0.02 eV at most). 400 eV moved three on Si(100) by about 1%. These values haven't been checked against measurements.", "k_mesh": "1×1", "reaction": "H(surface) + HBr(g) → Br(surface) + H₂(g)", "mean_from_the_starting_surface_eV": {"RPA": -0.88, "RPA+rSE": -0.94}}, "run_times": ["r²SCAN+rVV10 relaxation of the starting surface in our DFT code, with other functionals' single points (80 atoms): 1,788 s on 16 vCPUs (Intel Xeon).", "r²SCAN+rVV10 relaxations of a gas in our DFT code, with other functionals' single points, 6 runs (2 to 3 atoms): 29 to 864 s each on 8 vCPUs (AMD EPYC, Intel Xeon).", "relaxations with the treatment undone, on the learned potential PET-MAD-S (1.6): 46 s on 16 vCPUs (Intel Xeon).", "r²SCAN+rVV10 relaxations of the surfaces that products leave behind, in our DFT code, with other functionals' single points, 2 runs (77 to 78 atoms): 7,269 to 8,204 s each on 16 vCPUs (Intel Xeon).", "HSE06 single points in our DFT code, from r²SCAN+rVV10's states, 2 runs (80 atoms): 100 to 123 s each on one H100.", "a look for atoms to remove, on the learned potential PET-MAD-S (1.6), 2 runs: 40 to 48 s each on 16 vCPUs (Intel Xeon).", "basin hopping on the learned potentials PET-MAD-XS and PET-MAD-S (1.6), 2 runs (80 atoms): 555 to 954 s each on 16 vCPUs (AMD EPYC, Intel Xeon).", "r²SCAN+rVV10 relaxations of a coverage's candidates in our DFT code, with other functionals' single points (80 atoms): 3,554 s on 16 vCPUs (Intel Xeon).", "relaxations with a learned potential, and not DFT, 3 runs (80 atoms): 1 s each on one shared H100.", "the RPA on PBEsol's orbitals, in our DFT code, 3 runs (2 to 80 atoms): 11 to 51 s each on one H100.", "the RPA on PBEsol's orbitals, in our DFT code (2 atoms): 13 s on one H200."]}